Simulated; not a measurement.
{"formula": "C16H20N6O8Zn", "space_group": "P-1", "property": "effective masses", "method": {"name": "r²SCAN+rVV10 without spin–orbit coupling or phonons, as the bare bands' conductivity masses, averaged over each edge's carriers at 300 K", "program": "The DFT code and BoltzTraP2 26.3.1"}, "notes": ["A carrier's mass is the harmonic mean over directions.", "The distance to the next band is the least at one k-point, among the states within 0.1 eV of the edge.", "A density-of-states mass gives the effective density of states at 300 K, and can lie under the conductivity mass where a band isn't parabolic.", "Values are capped at 50 mₑ. A heavier mass is only rough, and the interpolation's noise can make it far too light.", "Coordinates of k are in the reciprocal axes of the conventional cell.", "The remaining notes are on the crystal's structure and ground state.", "In a crystal of molecules, the gap in r²SCAN+rVV10 was typically 35 to 45% narrower than by G₀W₀ in our tests."], "caution": "Some of these results are doubtful; see the notes after them.", "structure": {"cell": {"a": 7.399, "b": 7.495, "c": 8.619, "alpha": 84.87, "beta": 72.45, "gamma": 69.47}, "sites": [["Zn", "1a", 0, 0, 0], ["C", "2i", 0.0621, 0.2422, 0.4399], ["C", "2i", 0.1059, 0.6549, 0.4416], ["C", "2i", 0.1376, 0.7126, 0.2788], ["C", "2i", 0.15, 0.0225, 0.6475], ["C", "2i", 0.1942, 0.0753, 0.4847], ["C", "2i", 0.2753, 0.8411, 0.6953], ["C", "2i", 0.3144, 0.5955, 0.1508], ["C", "2i", 0.3702, 0.9512, 0.3691], ["O", "2i", 0.1762, 0.4509, 0.7978], ["O", "2i", 0.224, 0.7886, 0.8442], ["O", "2i", 0.2189, 0.1317, 0.0017], ["O", "2i", 0.4244, 0.9881, 0.22], ["N", "2i", 0.0106, 0.872, 0.2358], ["N", "2i", 0.4339, 0.7295, 0.5872], ["N", "2i", 0.4743, 0.7902, 0.4305], ["H", "2i", 0.0898, 0.2884, 0.3147], ["H", "2i", 0.1651, 0.3725, 0.894], ["H", "2i", 0.1959, 0.5647, 0.8277], ["H", "2i", 0.217, 0.5285, 0.4705], ["H", "2i", 0.2701, 0.0935, 0.0972], ["H", "2i", 0.2653, 0.5114, 0.0849], ["H", "2i", 0.3793, 0.6852, 0.0616], ["H", "2i", 0.3447, 0.0865, 0.9105], ["H", "2i", 0.4013, 0.3046, 0.6494], ["H", "2i", 0.4267, 0.4968, 0.2041]], "relaxed_in": "r²SCAN+rVV10", "starting_structure": "a measured one from the Crystallography Open Database"}, "values": {"electron_mass_mₑ": 2.9, "electron_masses_by_direction_mₑ": {"at 14° from [1−10]": 1.8, "at 21° from [11−1]": 2.8, "at 20° from [011]": 8.7}, "electron_density_of_states_mass_mₑ": 3.3, "effective_density_of_conduction_states_at_300_K_per_cm3": 1.5e+20, "conduction_bottom_at": "zone-boundary point k = (0.5, 0, 0)", "distance_to_the_next_conduction_band_eV": 0.33, "hole_mass_mₑ": 22, "hole_masses_by_direction_mₑ": {"at 3° from [10−1]": 11, "at 9° from b": 36, "at 18° from [101]": "over 50"}, "hole_density_of_states_mass_mₑ": 14, "effective_density_of_valence_states_at_300_K_per_cm3": 1.3e+21, "valence_top_at": "zone-boundary point k = (0.5, 0.5, 0)", "distance_to_the_next_valence_band_eV": 0.0}, "ground_state": {"method": "r²SCAN+rVV10", "program": "dft", "energy_above_hull_meV_per_atom": 169, "magnetic_order": "none"}, "notes_on_the_results": {"notes": ["Holes, whose edge lies at the zone-boundary point k = (0.5, 0.5, 0): 11.4 mₑ at 3° from [10−1], 35.7 at 9° from b and 51 at 18° from [101], with a harmonic mean of 22.2. Their density-of-states mass, with all bands and valleys, is 13.9 mₑ. At the edge's own wavevector, the next band lies 0.11 eV lower. Among the states within 0.1 eV of the edge, that vertical distance falls to zero.", "The remaining notes are on the crystal's structure and ground state.", "Its volume ends 7% smaller than in the measured structure from which it began. The calculation leaves out thermal and zero-point expansion."], "on_the_method": {"known_error": "We have no test on crystals of molecules or on bands as narrow as its holes', whose masses depend strongly on the functional, and whose real carriers often hop as small polarons."}}, "run_times": {"this_property": ["r²SCAN+rVV10 single point with band energies, 5 runs (51 atoms, 3×3×3 k-mesh): from 13 s (bands at 71 k-points) to 64 s (bands at 320 k-points) on 16 vCPUs, summing to 2.2 min.", "BoltzTraP2, band interpolation and Boltzmann transport (51 atoms, 4 bands, 377 irreducible k-points): 4 s on 4 vCPUs (AMD EPYC).", "Together these used 36 vCPU-minutes."]}}